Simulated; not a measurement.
{"formula": "Mg2SBr2", "space_group": "R-3m", "property": "spin–orbit splittings at the band edges", "method": {"name": "r²SCAN with spin–orbit coupling", "program": "dft", "known_error": "In our tests on 11 semiconductors with no atom heavier than tellurium, r²SCAN's split-off energies were typically 5% under the measured ones (in Carrier and Wei, arXiv:cond-mat/0403409), while its gaps are usually too narrow, and its spin splittings have had only one test against measurement (Sakano et al., arXiv:1205.3005)."}, "notes": ["The bands, and so the gap, were made self-consistent with spin–orbit coupling, with no atom moved.", "The crystal has an inversion, which with time reversal keeps every level twofold, so no band's spins are split.", "Coordinates of k are in the reciprocal axes of the conventional cell.", "The remaining notes are on the crystal's structure and ground state.", "The gap in r²SCAN+rVV10 is typically 20 to 30% too narrow, by our tests."], "values": {"r²SCAN_gap_without_the_coupling_eV": 4.63, "r²SCAN_gap_with_the_coupling_eV": 4.55, "valence_top_at": "Γ", "conduction_bottom_at": "zone-boundary point k = (0.5, 0, 0.5)", "valence_split_off_energy_eV": 0.2, "valence_spin_splitting_meV": 0, "valence_spin_splitting_coefficient_α_eV_Å": 0, "conduction_spin_splitting_meV": 0, "conduction_spin_splitting_coefficient_α_eV_Å": 0}, "structure": {"cell": {"a": 3.749, "c": 27.881}, "sites": [["Mg", "6c", 0, 0, 0.3866], ["S", "3a", 0, 0, 0], ["Br", "6c", 0, 0, 0.2254]], "relaxed_in": "r²SCAN+rVV10", "starting_structure": "a calculated one from the Alexandria database"}, "ground_state": {"method": "r²SCAN+rVV10", "program": "dft", "energy_above_hull_meV_per_atom": 8, "magnetic_order": "none"}, "notes_on_the_results": {"notes": ["Without the coupling, the valence edge at Γ has three levels within 30 meV. With it, the second pair of levels there lies 11 meV lower than the first, and the third 211 meV lower. That fits one threefold level which the crystal field has split, with a split-off energy of 204 meV, though the levels' orbitals weren't examined.", "Without the coupling, the conduction edge isn't a threefold level that lies clear of the other bands, so it gets no split-off energy.", "The remaining notes are on the crystal's structure and ground state.", "The crystal's relaxation began in space group C2/m with 5 atoms in the primitive cell, and ended within 0.03 Å of the higher symmetry of space group R-3m."]}, "run_times": {"this_property": ["r²SCAN single point, 2 runs (5 atoms): 3 s (72 k-points) and 10 s (363 k-points) on 4 vCPUs (AMD EPYC).", "r²SCAN single point with band energies, 3 runs (5 atoms, 72 k-points): from 5 s (bands at 43 k-points) to 9 s (bands at 165 k-points) on 4 vCPUs (AMD EPYC), summing to 20 s.", "r²SCAN+SOC single point with band energies (5 atoms, 72 k-points, with a search for the band edges over many further k-points): 8 s on 16 vCPUs (AMD EPYC).", "Together these used 4.3 vCPU-minutes."]}}